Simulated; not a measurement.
{"formula": "TiBr2", "space_group": "P-3m1", "property": "relaxed structure and formation energy", "method": {"name": "r²SCAN+U+rVV10 (U = 1.4 eV on Ti)", "program": "dft", "known_error": "On oxides and halides with a U in our tests, it missed measured formation enthalpies by 0.03 eV per atom and volumes by 2% on average. Its competing phases and elements may have used one too. Put on one zero, their energies agreed within 0.13 meV per atom in nine of ten, but about one magnetic run in fifty ended in another state."}, "notes": ["The hull is built from a list of measured and predicted phases of these elements, in the same method. Most of those were relaxed by a learned potential and then loosely by DFT, which in a few left the potential's cell as it was.", "The energies of the metals with a U, and of O₂, F₂ and Cl₂, each have a shift that is fitted to measured formation enthalpies.", "The formation energy is relative to Ti's fitted energy and solid Br₂.", "Its gap is called direct or indirect in the zone of the magnetic cell, which is twice as large as the crystal's primitive cell and folds its bands.", "In our tests on five chlorides and bromides, the gap in r²SCAN with a U was up to 1.5 eV too narrow.", "r²SCAN+U+rVV10 can choose the wrong magnetic order, or give one to a crystal that really has none."], "caution": "Some of these results are doubtful; see the notes after them.", "values": {"formation_energy_eV_per_atom": -1.466, "energy_above_hull_meV_per_atom": 0, "band_gap_eV": 2.11, "gap_is_direct": false, "least_direct_gap_eV": 2.27, "density_g_per_cm3": 4.23, "volume_Å3_per_atom": 27.2, "magnetic_order": "antiferromagnetic", "kind_of_order_is_decided_in_this_method": true, "net_moment_μB_per_formula_unit": 0.0, "dimensions_of_bonding": 2, "is_polar": false, "nearest_neighbours_Å": {"Ti–Br": 2.71}, "neighbours": {"Ti": "6 Br at 2.71 Å [TiBr₆ octahedron]", "Br": "3 Ti at 2.71 Å"}, "shortest_distances_of_other_pairs_Å": {"Ti–Ti": 3.89}, "lowest_mixture_of_other_formulas": [{"formula": "Ti3Br8", "space_group": "C2/m", "share_of_atoms": 0.917, "formation_energy_eV_per_atom": -1.434, "structure_is_from": "our own calculations"}, {"formula": "Ti", "share_of_atoms": 0.083}], "energy_above_that_mixture_meV_per_atom": -151}, "measured": ["Measured at an unlisted temperature: a = 3.629 Å and c = 6.492 Å (Ehrlich et al., Zeitschrift für anorganische und allgemeine Chemie 312, 80, 1961; COD 1535971). The relaxed volume is 10.2% larger. Only the cell is compared, since that entry's coordinates are uncertain.", "Measured: density 4.66 g/cm³ (CdI2 type, X-ray diffraction).", "Measured: formation enthalpy -402 kJ/mol, or -1.39 eV/atom (298 K).", "Measured: formation enthalpy -402 kJ/mol, or -1.389 eV/atom (298.15 K).", "Measured: formation enthalpy -398 kJ/mol (CdI2 type)."], "structure": {"cell": {"a": 3.894, "c": 6.214}, "sites": [["Ti", "1a", 0, 0, 0], ["Br", "2d", "1/3", "2/3", 0.2443]], "relaxed_in": "r²SCAN+U+rVV10 (U = 1.4 eV on Ti)", "before_relaxation": {"source": "a calculated one from the Materials Project", "space_group": "P-3m1", "cell": {"a": 3.881, "c": 6.424}, "sites": [["Ti", "1a", 0, 0, 0], ["Br", "2d", "1/3", "2/3", 0.2349]]}}, "notes_on_the_results": {"notes": ["DFT reaches this structure both by itself and after a learned potential has taken the relaxation's first steps. No distortion of lower symmetry was looked for, except any that an order of spins or orbitals brings, so the crystal may be unstable against one.", "The strongest bonds, judged by their lengths, form layers, and the shortest contact between those is Br–Br at 3.89 Å.", "By an estimate, a mixture with Ti₇Br₁₆ (from the Materials Project, space group Pnnm), which is not calculated here, lies about 64 meV per atom below the lowest calculated mixture of competing phases. Such an estimate is often off by about 5 meV per atom. The estimate rests on a stored DFT result in the DFT code's r²SCAN+U+rVV10.", "Another structure of this formula, one from OQMD in space group P6_3mc, lies 1 meV per atom above the crystal, which counts as a tie, and has nearly the same volume.", "The lowest calculated mixture of competing phases rests on the fitted energy of Ti, with which that metal's compounds are usually off by 0.1 eV for each of its atoms, and seldom by over 0.3. Alloys and other metal-rich compounds of Ti are left out in r²SCAN+U+rVV10, and one of them might lower the mixture.", "In its magnetic order, a distortion strains the crystal by up to 0.4%, which is averaged out in the structure that is given.", "Occupations of the d shells' natural orbitals, out of 1 for each spin, with U = 1.4 eV on Ti: Ti, majority 0.98 × 2, 0.15, 0.14, 0.05 and minority 0.13 × 2, 0.04 × 2, 0.03.", "The electrons with a U may settle in several states, and this is the lowest that a search found in this cell."]}, "run_times": {"relaxation_and_ground_state": ["r²SCAN+U+rVV10 single point, 12 runs: from 3 s (3 atoms, 192 k-points, spin-polarised, light settings) to 6 s (6 atoms, 72 k-points, spin-polarised, light settings) on 4 vCPUs, summing to 51 s.", "r²SCAN+U+rVV10 single point, 2 runs (12 atoms, 48 k-points, spin-polarised, light settings): 6 to 14 s each on 16 vCPUs.", "r²SCAN+U+rVV10 search for the lowest filling of the orbitals, 3 runs (spin-polarised, light settings): from 6 s (3 atoms, 36 k-points) to 11 s (3 atoms, 48 k-points) on 4 vCPUs (AMD EPYC), summing to 24 s.", "r²SCAN+U+rVV10 relaxation, 4 runs (3 atoms, spin-polarised): from 5 s (75 k-points, 5 steps) to 9 s (320 k-points, 8 steps) on 4 vCPUs, summing to 28 s.", "r²SCAN+U+rVV10 relaxation, 3 runs (spin-polarised): from 6 s (6 atoms, 60 k-points, 6 steps) to 6 s (3 atoms, 576 k-points, 2 steps) on 16 vCPUs, summing to 18 s.", "r²SCAN+U+rVV10 single point with band energies, 2 runs (6 atoms, 288 k-points, spin-polarised): 6 s (bands at 126 k-points) and 9 s (bands at 47 k-points) on 16 vCPUs.", "Together these used 21 vCPU-minutes."]}}